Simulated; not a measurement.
{"formula": "Ag2MnO2(PO4)", "space_group": "C2/m", "property": "magnetic ground state among collinear orders", "method": {"name": "r²SCAN+U (U = 1.7 eV on Mn)", "program": "dft", "known_error": "On oxides and halides with a U in our tests, it told rightly whether a magnet has a net moment or is an antiferromagnet in 158 of 184, missed measured ordered moments by 0.3 μB on average, and gave an order to 10 of 11 that really have none. Its competing phases and elements may have used one too. Put on one zero, their energies agreed within 0.13 meV per atom in nine of ten, but about one magnetic run in fifty ended in another state."}, "notes": ["The moments are spins alone, and a site's is that within a sphere whose radius is about 0.4 of its atom's shortest bond.", "A label such as O1 counts that element's sites, in the structure's order.", "The polarisation is averaged over about 0.1 eV."], "caution": "Some of these results are doubtful; see the notes after them.", "structure": {"cell": {"a": 12.725, "b": 6.348, "c": 5.935, "beta": 88.51}, "sites": [["Ag", "8j", 0.1362, 0.237, 0.0927], ["Mn", "4i", 0.1061, 0, 0.5624], ["P", "4i", 0.3517, 0, 0.3625], ["O", "4i", 0.0219, 0, 0.2969], ["O", "4i", 0.1784, 0, 0.8215], ["O", "4i", 0.2308, 0, 0.338], ["O", "4i", 0.4039, 0, 0.126], ["O", "8j", 0.1137, 0.3041, 0.507]], "relaxed_in": "r²SCAN+U (U = 1.7 eV on Mn)", "starting_structure": "a calculated one from the Open Quantum Materials Database"}, "values": {"magnetic_order": "ferromagnetic", "kind_of_order_is_decided_in_this_method": false, "net_moment_μB_per_formula_unit": 2.0, "magnetisation_T": 0.19, "site_moments_μB": {"Ag": -0.21, "Mn": 2.57, "O1": -0.05, "O2": -0.33, "O4": -0.07, "O5": -0.04}, "spin_polarisation_at_fermi_level_percent": 100, "whole_band_gap_of_the_insulating_spin_eV": 2.89, "list_of_orders": [{"order": "parallel spins", "energy_meV_per_magnetic_atom": 0}, {"order": "spins opposed in none of the Mn–Mn pairs at 2.82 Å, all at 4.89 Å and none at 5.79 Å", "energy_meV_per_magnetic_atom": 4.1}, {"order": "spins opposed in none of the Mn–Mn pairs at 2.82 Å, half at 4.89 Å and none at 5.79 Å", "energy_meV_per_magnetic_atom": 11.1}, {"order": "spins opposed in none of the Mn–Mn pairs at 2.82 Å, all at 4.89 Å and all at 5.79 Å", "energy_meV_per_magnetic_atom": 15.8}, {"order": "spins opposed in all of the Mn–Mn pairs at 2.82 Å, all at 4.89 Å and none at 5.79 Å", "energy_meV_per_magnetic_atom": 16.7}]}, "ground_state": {"method": "r²SCAN+U", "program": "dft", "energy_above_hull_meV_per_atom": 90}, "notes_on_the_results": {"notes": ["A second start reached a lower form with another magnetic state, so the kind of order isn't decided.", "By their coarse meshes of k-points, the list's energies can be several meV off.", "Started from a learned potential's guess instead, DFT relaxes the crystal into another form, with space group C2/m and 12.13 Å³ per atom, which is 6 meV per atom lower, and which the energy above the hull doesn't count. That form is antiferromagnetic, with moments of up to 2.48 μB within atomic spheres.", "This is the lowest state found from 23 collinear starts. The list's distances and energies, per Mn, are from rougher runs with fewer k-points, on the structure relaxed from parallel spins. With the full k-points, and relaxed only where that promised a gain, the best other state lies 4.3 meV per Mn higher. The list leaves out further states, from +19.2 up.", "The electrons with a U may settle in several states, and this is the lowest that a search found in this cell. A run that starts from free atoms' orbitals, with high parallel spins, ends instead in another metallic state. Before DFT's relaxation, which may have begun from a structure that a learned potential had relaxed, that lies 17 meV per atom above the lowest state that a search of the orbitals finds.", "It is a half-metal, with its gap in the minority spin.", "The crystal comes out as a metal with its U, which suits insulators: a U favours moments, and an order of charges or orbitals that would open a gap can be missed."]}}